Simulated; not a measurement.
{"formula": "IrPdZn4", "space_group": "C2/m", "property": "relaxed structure and formation energy", "method": {"name": "r²SCAN", "program": "dft", "known_error": "On alloys and other crystals with few anions or none in our tests, it missed measured formation enthalpies by 0.05 eV per atom and volumes by 1.5% on average. Its competing phases and elements may have used any of our builds. Put on one zero, their energies agreed within 0.13 meV per atom in nine of ten, but about one magnetic run in fifty ended in another state."}, "notes": ["A learned potential took the relaxation's first steps, and DFT finished it. No distortion of lower symmetry was looked for, except any that an order of spins or orbitals brings, so the crystal may be unstable against one.", "The values with spin–orbit coupling rest on a further run, with no atom moved. All the others leave it out.", "The hull is built from a list of measured and predicted phases of these elements, in the same method. Most of those were relaxed by a learned potential and then loosely by DFT, which in a few left the potential's cell as it was.", "In our tests the cohesive energies of 22 transition metals missed by 0.4 eV per atom on average, and a compound carries its elements' errors in proportion.", "The states at the Fermi level are averaged over about 0.1 eV.", "A label such as Zn1 counts that element's sites, in the structure's order.", "The formation energy is relative to fcc Ir, fcc Pd (ferromagnetic in r²SCAN, unlike the real metal; the moments lower that metal by about 10 meV per Pd atom) and hcp Zn.", "Our list of phases has no other structure of this formula, so none was compared."], "structure": {"cell": {"a": 8.849, "b": 2.865, "c": 7.168, "beta": 113.9}, "sites": [["Ir", "2a", 0, 0, 0], ["Pd", "2c", 0, 0, 0.5], ["Zn", "4i", 0.3365, 0, 0.1646], ["Zn", "4i", 0.3357, 0, 0.6721]], "relaxed_in": "r²SCAN", "before_relaxation": {"source": "a calculated one from the Alexandria database", "space_group": "C2/m", "cell": {"a": 8.963, "b": 2.89, "c": 7.28, "beta": 113.77}, "sites": [["Ir", "2a", 0, 0, 0], ["Pd", "2c", 0, 0, 0.5], ["Zn", "4i", 0.3364, 0, 0.1648], ["Zn", "4i", 0.3357, 0, 0.6728]]}}, "values": {"formation_energy_eV_per_atom": -0.321, "energy_above_hull_meV_per_atom": 62, "cohesive_energy_eV_per_atom": 3.17, "band_gap_eV": 0.0, "states_at_fermi_level_per_eV_per_atom": 0.3, "unenhanced_sommerfeld_coefficient_mJ_per_K2_per_mol_of_atoms": 0.7, "density_g_per_cm3": 11.19, "volume_Å3_per_atom": 13.85, "magnetic_order": "none", "formation_energy_with_spin_orbit_eV_per_atom": -0.313, "band_gap_with_spin_orbit_eV": 0.0, "states_at_fermi_level_with_spin_orbit_per_eV_per_atom": 0.32, "dimensions_of_bonding": 3, "is_polar": false, "nearest_neighbours_Å": {"Ir–Zn": 2.63, "Pd–Zn": 2.67}, "neighbours": {"Ir": "10 Zn (8 at 2.63 and 2 at 2.72 Å) and 2 Ir at 2.87 Å [cuboctahedron]", "Pd": "10 Zn (8 at 2.67 and 2 at 2.72 Å) and 2 Pd at 2.87 Å [cuboctahedron]", "Zn1": "3 Ir (2 at 2.63 and 1 at 2.72 Å), 7 Zn (3 at 2.65, 2 at 2.68 and 2 at 2.87 Å) and 2 Pd at 2.67 Å [cuboctahedron]", "Zn2": "2 Ir at 2.63 Å, 7 Zn at 2.65 to 2.87 Å and 3 Pd (2 at 2.67 and 1 at 2.72 Å) [cuboctahedron]"}, "shortest_distances_of_other_pairs_Å": {"Ir–Pd": 3.58}, "lowest_mixture_of_other_formulas": [{"formula": "Ir4Zn9", "space_group": "I4/mmm", "share_of_atoms": 0.542, "formation_energy_eV_per_atom": -0.305, "structure_is_from": "our own calculations"}, {"formula": "PdZn3", "space_group": "I4/mmm", "share_of_atoms": 0.25, "formation_energy_eV_per_atom": -0.376, "structure_is_from": "the Materials Project"}, {"formula": "PdZn", "space_group": "P4/mmm", "share_of_atoms": 0.208, "formation_energy_eV_per_atom": -0.596, "structure_is_from": "the Materials Project"}], "energy_above_that_mixture_meV_per_atom": 62}, "notes_on_the_results": {"notes": ["No lower state came from starting with parallel or opposed spins."]}, "run_times": {"relaxation_and_ground_state": ["The learned potential PET-MAD, first guess at the structure, which DFT may not use (6 atoms): 12 s on 4 vCPUs (AMD EPYC).", "r²SCAN single point, 7 runs (6 atoms): from 9 s (432 k-points, light settings) to 20 s (1,152 k-points) on 4 vCPUs (AMD EPYC), summing to 1.7 min.", "r²SCAN single point, 4 runs (12 atoms, spin-polarised, light settings): from 11 s (256 k-points) to 17 s (216 k-points) on 16 vCPUs (AMD EPYC), summing to 57 s.", "r²SCAN relaxation, 2 runs (6 atoms): 13 s (525 k-points, 6 steps) and 16 s (1,152 k-points, 5 steps) on 16 vCPUs (AMD EPYC).", "r²SCAN single point with band energies (6 atoms, 600 k-points, bands at 733 k-points): 11 s on 16 vCPUs (AMD EPYC).", "r²SCAN single point with density of states (6 atoms, 240 k-points, 1,920-point k-mesh for the density of states): 9 s on 16 vCPUs (AMD EPYC).", "r²SCAN+SOC single point with density of states (6 atoms, 240 k-points, 1,920-point k-mesh for the density of states): 26 s on 16 vCPUs (AMD EPYC).", "Together these used 43 vCPU-minutes."]}}